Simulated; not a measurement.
{"material": "amorphous Y₀.₉La₀.₁O₁.₅ on 4H-SiC", "family": "amorphous insulators on GaN and silicon carbide", "design": {"channel": "4H-SiC", "host": "Y", "guest": "La", "share": 0.1, "nitrogen": 0}, "what": "one cell of amorphous Y₀.₉La₀.₁O₁.₅", "formula": "La4Y36O60", "method": "Quenched from the melt with the learned potential PET-MAD, which also gave the vibrations, and relaxed with its cell in r²SCAN (our DFT code). The gap with vibrations is from one snapshot, so its difference from the gap at rest is noisy. A gap is at Γ. It passes over one filled level for every 20 anions, and up to as many empty ones that are spread over fewer than ten atoms. The optical permittivity is from r²SCAN in VASP.", "check_against_measurements": {"summary": "Barriers for holes were compared with 18 photoemission values from three groups, mostly of simple oxides on GaN. A change of insulator within one group's values was 0.63 eV off, against 1.03 eV for predicting no change, but among the metal oxides alone it was hardly better than predicting no change. Barriers for electrons failed the same check (1.6 eV off, no better than no change), and oxynitrides, the interface's own dipole and the other properties are unchecked.", "properties": {"barrier for holes": {"bar": "missed, with an error in a change of 0.63 eV, where 0.5 was allowed and predicting no change gives 1.03", "least_change_taken_as_resolved": "0.65 eV"}}, "failed": {"barrier for electrons": "an error in a change of 1.63 eV, against a bar of 0.50 and 1.60 for predicting no change"}}, "known_limit": "Against 12 measured cases on GaN and SiC, ten of this method's conduction edges were within about 0.8 eV, as often high as low. MgO's was about 3 eV too low, and that of an oxide of Al and Ti 1.5 eV too high. So a change in the barrier for electrons between insulators was no better than predicting none.", "caveats": ["By our own rule, a cell is partly crystallised if its cations' strongest Bragg peak is over half a perfect crystal's. Glassy ones have 0.15 to 0.4 of it, and some lie between.", "The hybrid's gaps of these glasses can miss those of real films by about 2 eV either way. Silica's is 9.9 eV against a measured 8.9 (Afanas'ev and Stesmans, 2000), and MgO's barriers on GaN are 2.3 eV for holes and 0.1 for electrons, against a measured 1.2 and 2.8 (Supardan and colleagues, 2019)."], "quench_ps": 14.7, "partly_crystallised": false, "density_g_cm3": 5.148, "optical_permittivity_zz": 3.861, "gap_ev": {"r2scan": 4.084, "hse06": 5.081, "dielectric_dependent_pbe0": 5.895, "dielectric_dependent_pbe0_with_vibrations": 5.666}, "cations": {"La": {"anions_around": 6.5, "median_bond_angstrom": 2.461}, "Y": {"anions_around": 6.0, "median_bond_angstrom": 2.288}}, "largest_force_left_ev_angstrom": 0.054, "structure_from_learned_potential": {"lattice_angstrom": [[11.514, 0.0, 0.0], [0.0, 11.514, 0.0], [0.0, 0.0, 11.514]], "sites_fractional": [["O", 0.9625, 0.8467, 0.9751], ["Y", 0.3599, 0.0834, 0.105], ["Y", 0.8411, 0.0517, 0.48], ["Y", 0.9071, 0.511, 0.3782], ["O", 0.8997, 0.9346, 0.6325], ["O", 0.2278, 0.2144, 0.3956], ["O", 0.4222, 0.6892, 0.9812], ["Y", 0.1005, 0.9671, 0.3305], ["Y", 0.2157, 0.723, 0.8185], ["Y", 0.5168, 0.7343, 0.8173], ["O", 0.4825, 0.4177, 0.0078], ["O", 0.8404, 0.3613, 0.4707], ["Y", 0.0711, 0.0214, 0.6623], ["Y", 0.3764, 0.2853, 0.923], ["O", 0.7069, 0.1789, 0.5837], ["O", 0.5302, 0.3976, 0.2983], ["O", 0.9608, 0.347, 0.8236], ["O", 0.1906, 0.9785, 0.4941], ["Y", 0.3378, 0.3472, 0.3257], ["O", 0.2043, 0.9956, 0.1689], ["Y", 0.586, 0.0044, 0.2918], ["La", 0.8108, 0.8677, 0.8202], ["O", 0.4897, 0.7412, 0.4832], ["O", 0.3751, 0.6453, 0.2171], ["O", 0.6489, 0.7998, 0.691], ["Y", 0.0603, 0.2733, 0.454], ["O", 0.2386, 0.8919, 0.9382], ["Y", 0.846, 0.3051, 0.657], ["O", 0.1367, 0.3427, 0.626], ["Y", 0.9342, 0.5444, 0.817], ["O", 0.6625, 0.6337, 0.2475], ["O", 0.9198, 0.3979, 0.2208], ["Y", 0.7101, 0.6251, 0.6195], ["O", 0.7352, 0.3447, 0.0641], ["O", 0.6278, 0.8387, 0.9362], ["O", 0.4791, 0.3261, 0.7659], ["O", 0.7915, 0.4814, 0.71], ["Y", 0.3299, 0.5325, 0.0535], ["O", 0.7277, 0.28, 0.8077], ["O", 0.0816, 0.6065, 0.7283], ["O", 0.7258, 0.0537, 0.8476], ["Y", 0.1723, 0.5228, 0.5881], ["Y", 0.6377, 0.3068, 0.4468], ["O", 0.4484, 0.2851, 0.5007], ["Y", 0.5658, 0.3029, 0.145], ["O", 0.1325, 0.8419, 0.69], ["La", 0.2964, 0.8056, 0.5482], ["O", 0.5617, 0.5701, 0.7376], ["O", 0.9432, 0.8846, 0.3983], ["La", 0.6399, 0.4457, 0.8731], ["O", 0.9526, 0.5406, 0.0107], ["O", 0.4489, 0.9982, 0.4239], ["Y", 0.0198, 0.7102, 0.0856], ["O", 0.9052, 0.6513, 0.2295], ["O", 0.9682, 0.1663, 0.5812], ["O", 0.6995, 0.9268, 0.4323], ["O", 0.3183, 0.5959, 0.6864], ["O", 0.5478, 0.1189, 0.1478], ["O", 0.8658, 0.7018, 0.7237], ["Y", 0.3433, 0.1232, 0.5271], ["O", 0.0818, 0.4698, 0.417], ["O", 0.6915, 0.6082, 0.9896], ["O", 0.1435, 0.7722, 0.2268], ["O", 0.455, 0.9071, 0.1335], ["O", 0.6885, 0.8789, 0.185], ["Y", 0.3416, 0.0083, 0.8155], ["Y", 0.5616, 0.9017, 0.5575], ["Y", 0.1275, 0.2638, 0.7997], ["Y", 0.068, 0.3946, 0.077], ["O", 0.0084, 0.103, 0.8304], ["Y", 0.9775, 0.766, 0.5778], ["Y", 0.8594, 0.2109, 0.2067], ["O", 0.1862, 0.656, 0.0044], ["Y", 0.7914, 0.5247, 0.1233], ["O", 0.3728, 0.8286, 0.7394], ["Y", 0.597, 0.1575, 0.7461], ["O", 0.2166, 0.3907, 0.9349], ["O", 0.6005, 0.4954, 0.5103], ["Y", 0.8533, 0.1969, 0.9221], ["Y", 0.5108, 0.5914, 0.3618], ["O", 0.8366, 0.6643, 0.4751], ["Y", 0.2015, 0.6089, 0.3174], ["O", 0.3684, 0.2672, 0.1461], ["O", 0.7034, 0.1734, 0.3226], ["O", 0.208, 0.4602, 0.1949], ["O", 0.8045, 0.0902, 0.0715], ["O", 0.0019, 0.2221, 0.0593], ["O", 0.2475, 0.1386, 0.9444], ["Y", 0.2956, 0.8078, 0.1048], ["O", 0.48, 0.1082, 0.9174], ["O", 0.4695, 0.0393, 0.6632], ["O", 0.3332, 0.5136, 0.439], ["Y", 0.448, 0.4608, 0.6244], ["Y", 0.5822, 0.7396, 0.0968], ["La", 0.0768, 0.0198, 0.0039], ["O", 0.2357, 0.1193, 0.7004], ["Y", 0.7941, 0.7846, 0.321], ["O", 0.1433, 0.6941, 0.4852], ["O", 0.9742, 0.1238, 0.3385], ["Y", 0.6388, 0.01, 0.0167]]}, "structure_after_r2scan": {"lattice_angstrom": [[11.423, 0.252, 0.072], [0.252, 11.529, -0.109], [0.072, -0.109, 11.558]], "sites_fractional": [["O", 0.9721, 0.8369, 0.9646], ["Y", 0.3602, 0.0844, 0.1032], ["Y", 0.8385, 0.0552, 0.4747], ["Y", 0.905, 0.5076, 0.3786], ["O", 0.892, 0.9411, 0.6296], ["O", 0.2303, 0.2137, 0.3932], ["O", 0.4348, 0.6866, 0.9863], ["Y", 0.103, 0.9623, 0.3293], ["Y", 0.2046, 0.7259, 0.8205], ["Y", 0.5162, 0.7432, 0.8187], ["O", 0.4841, 0.4158, 0.0107], ["O", 0.8424, 0.3593, 0.4703], ["Y", 0.0681, 0.0195, 0.6606], ["Y", 0.3764, 0.2863, 0.9264], ["O", 0.7049, 0.1835, 0.5835], ["O", 0.5296, 0.3965, 0.298], ["O", 0.9547, 0.347, 0.8242], ["O", 0.1896, 0.9724, 0.4946], ["Y", 0.337, 0.3481, 0.33], ["O", 0.2059, 0.9961, 0.1673], ["Y", 0.5866, 0.0055, 0.2913], ["La", 0.8152, 0.8695, 0.8131], ["O", 0.4909, 0.7415, 0.4813], ["O", 0.3705, 0.6468, 0.2217], ["O", 0.6462, 0.8021, 0.69], ["Y", 0.0582, 0.2704, 0.4547], ["O", 0.2443, 0.8947, 0.939], ["Y", 0.8433, 0.3059, 0.658], ["O", 0.1362, 0.3386, 0.6259], ["Y", 0.9252, 0.5463, 0.8253], ["O", 0.6636, 0.6306, 0.2415], ["O", 0.9214, 0.3932, 0.2224], ["Y", 0.7069, 0.6253, 0.618], ["O", 0.7399, 0.3397, 0.0643], ["O", 0.6328, 0.8406, 0.935], ["O", 0.4739, 0.3299, 0.7662], ["O", 0.7875, 0.4834, 0.7115], ["Y", 0.3335, 0.5374, 0.0602], ["O", 0.7235, 0.2822, 0.8076], ["O", 0.083, 0.5929, 0.7495], ["O", 0.7276, 0.0579, 0.8493], ["Y", 0.1623, 0.5204, 0.5935], ["Y", 0.6367, 0.3062, 0.4467], ["O", 0.4451, 0.2884, 0.4999], ["Y", 0.5669, 0.3013, 0.1436], ["O", 0.1188, 0.8357, 0.6901], ["La", 0.2934, 0.7917, 0.553], ["O", 0.5543, 0.5762, 0.7362], ["O", 0.9414, 0.8844, 0.3956], ["La", 0.6336, 0.4512, 0.8718], ["O", 0.9633, 0.5365, 0.0161], ["O", 0.4514, 0.0048, 0.4239], ["Y", 0.0222, 0.7078, 0.0862], ["O", 0.9113, 0.6453, 0.2318], ["O", 0.9668, 0.1645, 0.579], ["O", 0.6989, 0.9275, 0.4306], ["O", 0.3091, 0.6041, 0.6779], ["O", 0.5505, 0.1179, 0.1474], ["O", 0.8664, 0.7001, 0.7146], ["Y", 0.3407, 0.1258, 0.5288], ["O", 0.081, 0.465, 0.4202], ["O", 0.7113, 0.6051, 0.9814], ["O", 0.1403, 0.7774, 0.2285], ["O", 0.4577, 0.9068, 0.1358], ["O", 0.6954, 0.8779, 0.1823], ["Y", 0.3425, 0.0117, 0.8154], ["Y", 0.5599, 0.9026, 0.5545], ["Y", 0.1263, 0.2624, 0.8011], ["Y", 0.0758, 0.3892, 0.0813], ["O", 0.0087, 0.1028, 0.8304], ["Y", 0.9681, 0.7719, 0.5675], ["Y", 0.8647, 0.2083, 0.2056], ["O", 0.1942, 0.6629, 0.0079], ["Y", 0.798, 0.52, 0.1232], ["O", 0.3679, 0.8308, 0.7379], ["Y", 0.5966, 0.1595, 0.7464], ["O", 0.2146, 0.3908, 0.9365], ["O", 0.5989, 0.4948, 0.5092], ["Y", 0.8515, 0.2022, 0.9239], ["Y", 0.5105, 0.5909, 0.359], ["O", 0.8296, 0.6656, 0.4715], ["Y", 0.1959, 0.6107, 0.3206], ["O", 0.3683, 0.2688, 0.146], ["O", 0.7078, 0.1693, 0.323], ["O", 0.2091, 0.4647, 0.1967], ["O", 0.8189, 0.0838, 0.0693], ["O", 0.0051, 0.2212, 0.0579], ["O", 0.2461, 0.1418, 0.9436], ["Y", 0.2968, 0.8114, 0.1074], ["O", 0.481, 0.1085, 0.9186], ["O", 0.4705, 0.0427, 0.6647], ["O", 0.3323, 0.519, 0.4389], ["Y", 0.4449, 0.4652, 0.6229], ["Y", 0.5909, 0.7423, 0.0933], ["La", 0.0748, 0.0193, 0.0031], ["O", 0.2315, 0.1149, 0.6995], ["Y", 0.7956, 0.7837, 0.3202], ["O", 0.1331, 0.6887, 0.489], ["O", 0.9771, 0.1221, 0.3374], ["Y", 0.6489, 0.0104, 0.0176]]}, "run_times": ["r²SCAN and HSE06 on the channel's crystal in our DFT code (8 atoms): 8 s on 16 vCPUs (Intel Xeon).", "melt, quench and vibrations of the glass with PET-MAD, 6 runs (100 atoms): 885 to 1,551 s each on 4 vCPUs (AMD EPYC, Intel Xeon).", "r²SCAN relaxation of the glass in our DFT code, 6 runs (100 atoms): 104 to 495 s each on 16 vCPUs (AMD EPYC, Intel Xeon).", "levels of the glass in our DFT code, once with HSE06 and twice with dielectric-dependent PBE0, 6 runs (100 atoms): 211 to 516 s each on 16 vCPUs (AMD EPYC, Intel Xeon).", "melt and quench of the insulator on the channel with PET-MAD, 10 runs (270 atoms): 835 to 1,070 s each on 16 vCPUs (AMD EPYC, Intel Xeon).", "r²SCAN relaxation of the stack in our DFT code, 10 runs (366 atoms): 202 to 827 s each on 16 vCPUs (Intel Xeon)."]}